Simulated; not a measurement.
{"series": "Splitting the dimer of MPh3, in the gas", "what_changes": "the central atom, M", "about": "These values are gathered from the members' own records, and the series may have further members that aren't given here. A pair of members is compared in the methods that have both. The methods disagree on it if two put it in opposite orders, each by more than any stated margin, and it's otherwise too close to tell if one is within that margin. Signs are counted likewise. A percentage is null where the mean size is within the margin. Agreement between methods doesn't show that they're right.", "quantities": [{"quantity": "the reaction's enthalpy at 298 K, in kJ/mol", "methods_and_checks": ["Single points, in Gaussian bases, on PBE0-D3(BJ) structures, with shared vibrational and spin–orbit terms. CCSD(T) is in a triple-zeta basis, with MP2's correction to quadruple zeta. A member may never have been made. The check that follows covers only the members that are marked as within it. On 20 measured enthalpies of splitting dimers (halides of Li, Na, K, Al, Ga, In, Sn and Fe, and Al2Me6), ωB97M-V is off by a mean of 5 kJ/mol (3.1%), and passes the marks that were set beforehand."], "members": [{"member": "ScPh3", "note": "The dimer is bridged by 2 Ph.", "ωB97M-V": 289.5, "PBE0-D3(BJ)": 270.8, "r²SCAN-D4": 259.7, "ωB97M(2)": 302.3}, {"member": "YPh3", "note": "The dimer is bridged by 2 Ph.", "ωB97M-V": 311.8, "PBE0-D3(BJ)": 288.8, "r²SCAN-D4": 285.6, "ωB97M(2)": 318.5}, {"member": "LaPh3", "note": "The dimer is bridged by 2 Ph.", "ωB97M-V": 287.5, "PBE0-D3(BJ)": 253.5, "r²SCAN-D4": 246.4, "ωB97M(2)": 298.0}, {"member": "BPh3", "note": "The lowest dimer found is a loose pair, with no bonded bridge.", "ωB97M-V": 59.4, "PBE0-D3(BJ)": 56.3, "r²SCAN-D4": 50.6, "ωB97M(2)": 57.5}, {"member": "GaPh3", "note": "The lowest dimer found is a loose pair, with no bonded bridge.", "ωB97M-V": 69.1, "PBE0-D3(BJ)": 66.7, "r²SCAN-D4": 61.4, "ωB97M(2)": 66.1}, {"member": "InPh3", "note": "The dimer is bridged by 1 Ph.", "ωB97M-V": 103.1, "PBE0-D3(BJ)": 95.0, "r²SCAN-D4": 92.7, "ωB97M(2)": 103.3}], "agreement": {"margin": 4.0, "all methods": {"on_each_member's_sign": {"agree": 6, "disagree": 0}, "on_each_pair's_order": {"agree": 14, "disagree": 0, "too_close_to_tell": 1}}, "PBE0-D3(BJ) against ωB97M-V": {"on_each_member's_sign": {"agree": 6, "disagree": 0}, "on_each_pair's_order": {"agree": 14, "disagree": 0, "too_close_to_tell": 1}, "mean_difference": -14.9, "mean_absolute_difference_as_percent_of_the_mean_size": 8.0, "mean_absolute_difference_in_changes_between_members_as_percent_of_their_mean_size": 10.8}, "r²SCAN-D4 against ωB97M-V": {"on_each_member's_sign": {"agree": 6, "disagree": 0}, "on_each_pair's_order": {"agree": 14, "disagree": 0, "too_close_to_tell": 1}, "mean_difference": -20.7, "mean_absolute_difference_as_percent_of_the_mean_size": 11.1, "mean_absolute_difference_in_changes_between_members_as_percent_of_their_mean_size": 11.7}, "ωB97M(2) against ωB97M-V": {"on_each_member's_sign": {"agree": 6, "disagree": 0}, "on_each_pair's_order": {"agree": 14, "disagree": 0, "too_close_to_tell": 1}, "mean_difference": 4.22, "mean_absolute_difference_as_percent_of_the_mean_size": 3.1, "mean_absolute_difference_in_changes_between_members_as_percent_of_their_mean_size": 5.8}}}]}